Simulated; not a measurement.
{"material": "amorphous Ta₆₀Zr₃₂Si₈ oxide", "family": "amorphous high-κ oxides", "design": {"base": "Ta", "second": "Si", "second_percent": 8, "third": "Zr", "third_percent": 32, "fourth": null, "fourth_percent": 0, "nitrogen": 0}, "nominal_atomic_percent": {"O": 69.7, "Si": 2.42, "Ta": 18.18, "Zr": 9.7}, "method": "One cell of this glass, which learned potentials quenched from the melt and DFT then relaxed. One cell's values scatter about the glass's. Springs kept the hot anions from pairing. So fast a quench leaves more disorder than a real glass has, and the composition may really crystallise or unmix. VASP then calculated the cells in r²SCAN+rVV10 at one k-point, without spin. A cell counts as relaxed if no force is over 0.15 eV/Å. A learned potential proposes how the ions follow a strain or a field, and directions in which it slides are pinned. That can leave one cell's modulus a fifth too high. The moduli are Voigt's averages, an upper bound. Neighbours are counted within 1.32 times the cation's usual distance to its three nearest anions, and their means are over the cations. The mean bond length averages each kind of bond's median. The formation energy is from the elements' crystals and molecules, whose runs had their own cutoff and k-meshes, with no correction. The electrons' responses are plain r²SCAN's. The spectrum is of independent electrons on a finer mesh, with the empty bands raised by HSE06's shift. Tauc's line is fitted where α is 30,000 to 200,000 per cm, and no gap is given where it ends well below the cells' lowest transitions. The index is at 633 nm, from ε∞ in a finite field, with that spectrum's dispersion.", "check_against_measurements": {"summary": "Against measurements on dense films and bulk glasses of oxides and oxynitrides, this method's mean error, and its root-mean-square error in a change, were: density 1% low and 5% (45 cases); Young's modulus 18% low and 21% (29 cases); index 1% high and 3% (34 cases); dielectric constant κ 3% low and 37% (76 cases); Tauc gap 13% low and 23% (31 cases, and 1 with no value). Over amorphous materials of all sorts, they were 1% high and 2% for 50 bond lengths, and 1% high and 13% for 53 coordination numbers. No formation energy or thermal conductivity was compared.", "properties": {"density": {"bar": "met", "least_change_taken_as_resolved": "12%"}, "Young's modulus": {"bar": "missed, with an error in a change of 21% (23% among films), against a bar of 11% and 64% for predicting no change", "least_change_taken_as_resolved": "26%"}, "refractive index": {"bar": "missed, with an error in a change of 4.1% among films, against a bar of 3.5% and 19% for predicting no change", "least_change_taken_as_resolved": "7%"}, "dielectric constant κ": {"bar": "missed, with an error in a change of 37% (45% among films), against a bar of 15% and 90% for predicting no change", "least_change_taken_as_resolved": "57%"}, "Tauc gap": {"bar": "missed, with an error in a change of 23%, against a bar of 9% and 39% for predicting no change", "least_change_taken_as_resolved": "26%"}, "mean bond length": {"bar": "missed, with an error in a change of 2.7% among films, against a bar of 2% and 22% for predicting no change", "least_change_taken_as_resolved": "4%"}, "mean coordination number": {"bar": "missed, with an error in a change of 13% (15% among films), against a bar of 10% and 69% for predicting no change", "least_change_taken_as_resolved": "17%"}}}, "known_limit": "In the comparison with measurements, five of nine films with much La or Zr had a calculated κ of 1.6 to 1.8 times the measured one, though two of LaLuO₃ had a third too little. So a rise in κ that comes from adding either may not be real.", "atoms_in_the_cell": {"O": 69, "Si": 2, "Ta": 18, "Zr": 10}, "density_g_per_cm3": 6.714, "youngs_modulus_gpa": 106.346, "mean_coordination": 5.833, "mean_bond_length_angstrom": 2.013, "formation_energy_ev_per_atom": -3.214, "bulk_modulus_gpa": 93.659, "shear_modulus_gpa": 40.567, "failures": [], "structure_from_the_learned_potential": {"cubic_cell_side_angstrom": 10.993, "positions_angstrom": {"O": [[4.873, 5.143, 4.389], [3.286, 8.785, 7.184], [10.123, 3.842, 5.13], [10.91, 4.514, 10.27], [5.193, 5.35, 8.514], [5.098, 9.169, 9.032], [3.914, 2.788, 3.615], [5.23, 10.262, 3.461], [3.664, 8.141, 4.252], [7.276, 0.794, 8.19], [10.058, 6.2, 4.13], [0.906, 9.857, 6.658], [6.702, 10.451, 10.507], [5.912, 1.319, 4.934], [2.917, 3.769, 8.563], [9.829, 3.05, 2.534], [6.424, 3.797, 6.425], [4.084, 7.388, 10.63], [6.307, 2.866, 2.621], [7.38, 4.524, 4.331], [0.419, 4.784, 7.265], [7.58, 10.089, 4.344], [0.209, 6.901, 9.275], [3.684, 8.836, 1.67], [9.21, 10.872, 9.682], [6.787, 7.175, 7.403], [6.893, 7.468, 4.497], [8.769, 8.535, 8.721], [4.441, 2.453, 0.604], [3.156, 10.671, 5.188], [1.43, 9.471, 3.335], [1.967, 5.795, 0.002], [4.156, 10.963, 10.77], [10.372, 7.228, 6.845], [1.005, 7.873, 1.129], [0.869, 9.602, 9.254], [5.75, 4.908, 0.333], [3.137, 0.504, 2.337], [6.968, 9.108, 1.654], [1.83, 1.141, 10.019], [8.366, 5.705, 9.323], [10.25, 0.883, 5.759], [4.122, 3.211, 6.076], [5.267, 2.365, 8.967], [3.954, 0.305, 7.649], [1.813, 1.922, 6.532], [7.373, 2.246, 10.529], [10.103, 9.745, 0.504], [3.115, 6.203, 2.655], [5.502, 9.942, 6.063], [1.115, 10.958, 1.013], [8.102, 4.241, 1.084], [6.702, 7.745, 10.567], [8.508, 5.534, 6.393], [1.561, 2.788, 1.104], [10.022, 0.296, 2.967], [10.091, 1.912, 10.88], [9.636, 8.628, 2.956], [4.438, 6.559, 6.282], [9.275, 7.313, 0.235], [1.628, 7.039, 5.722], [10.6, 5.257, 1.599], [8.847, 2.971, 7.819], [10.704, 1.229, 8.537], [1.817, 4.878, 4.77], [7.829, 6.588, 2.244], [2.576, 6.699, 8.375], [8.304, 2.158, 4.86], [0.946, 1.993, 3.935]], "Si": [[6.125, 10.705, 4.743], [3.927, 10.145, 6.538]], "Ta": [[8.577, 1.612, 9.19], [2.925, 1.252, 0.607], [0.098, 5.779, 5.64], [8.6, 6.875, 7.926], [2.832, 7.119, 1.079], [10.835, 3.34, 0.837], [0.58, 0.656, 6.976], [7.777, 8.51, 3.193], [6.221, 3.185, 0.788], [10.958, 6.52, 0.142], [3.292, 6.407, 4.687], [0.211, 0.026, 10.23], [3.346, 9.944, 3.419], [4.652, 3.691, 7.889], [5.556, 3.148, 4.429], [10.965, 9.827, 2.248], [10.089, 1.841, 4.051], [8.404, 3.574, 6.103]], "Zr": [[8.873, 5.002, 2.98], [1.198, 8.153, 7.686], [8.302, 9.2, 10.555], [2.409, 2.953, 4.895], [4.552, 7.353, 8.307], [7.493, 6.006, 0.206], [5.226, 9.116, 0.189], [6.398, 6.013, 5.671], [1.464, 5.044, 8.92], [5.429, 0.297, 9.003]]}}, "structure_relaxed_by_dft": {"cubic_cell_side_angstrom": 10.964, "positions_angstrom": {"O": [[4.886, 5.096, 4.366], [3.299, 8.792, 7.138], [10.157, 3.752, 5.238], [10.875, 4.565, 10.282], [5.233, 5.377, 8.555], [5.042, 9.193, 9.029], [3.843, 2.72, 3.657], [5.28, 10.149, 3.424], [3.65, 8.083, 4.271], [7.231, 0.838, 8.154], [10.022, 6.111, 4.128], [0.888, 9.691, 6.315], [6.667, 10.436, 10.481], [5.918, 1.277, 4.889], [2.919, 3.804, 8.45], [9.806, 3.042, 2.616], [6.368, 3.812, 6.43], [4.08, 7.369, 10.597], [6.275, 2.906, 2.632], [7.394, 4.488, 4.355], [0.375, 4.807, 7.318], [7.634, 10.057, 4.304], [0.243, 6.995, 9.26], [3.698, 8.772, 1.69], [9.125, 10.9, 9.718], [6.767, 7.209, 7.354], [6.881, 7.445, 4.463], [8.78, 8.565, 8.684], [4.377, 2.492, 0.656], [3.228, 10.677, 5.158], [1.451, 9.435, 3.308], [1.969, 5.778, 10.964], [4.102, 10.961, 10.771], [10.338, 7.208, 6.781], [1.038, 7.86, 1.13], [0.775, 9.964, 8.814], [5.722, 4.917, 0.365], [3.13, 0.478, 2.35], [6.999, 9.092, 1.598], [1.785, 1.269, 10.004], [8.366, 5.728, 9.251], [10.214, 0.774, 5.796], [4.114, 3.123, 6.098], [5.249, 2.443, 9.047], [4.026, 0.346, 7.607], [1.77, 1.676, 6.603], [7.338, 2.207, 10.565], [10.189, 9.671, 0.382], [3.092, 6.127, 2.674], [5.549, 9.882, 6.036], [1.124, 10.96, 0.976], [8.137, 4.24, 1.026], [6.673, 7.738, 10.483], [8.474, 5.535, 6.369], [1.524, 2.822, 1.189], [10.012, 0.248, 2.91], [10.086, 1.936, 10.88], [9.639, 8.562, 2.882], [4.41, 6.461, 6.292], [9.226, 7.302, 0.233], [1.629, 6.968, 5.702], [10.566, 5.291, 1.634], [8.727, 3.089, 7.863], [10.545, 1.334, 8.498], [1.824, 4.77, 4.833], [7.758, 6.568, 2.199], [2.58, 6.71, 8.34], [8.278, 2.116, 4.888], [0.934, 1.907, 3.97]], "Si": [[6.163, 10.637, 4.707], [3.986, 10.138, 6.512]], "Ta": [[8.529, 1.67, 9.159], [2.879, 1.274, 0.639], [0.1, 5.682, 5.634], [8.589, 6.914, 7.861], [2.852, 7.067, 1.094], [10.777, 3.385, 0.913], [0.541, 0.415, 7.074], [7.779, 8.469, 3.147], [6.165, 3.175, 0.795], [10.921, 6.528, 0.128], [3.28, 6.332, 4.683], [0.146, 0.18, 10.194], [3.368, 9.888, 3.417], [4.704, 3.725, 7.878], [5.493, 3.104, 4.444], [0.022, 9.756, 2.184], [10.051, 1.722, 4.104], [8.391, 3.573, 6.086]], "Zr": [[8.808, 4.987, 2.936], [1.202, 8.152, 7.532], [8.29, 9.19, 10.52], [2.371, 2.807, 5.006], [4.545, 7.356, 8.312], [7.455, 5.992, 0.138], [5.209, 9.103, 0.188], [6.384, 5.995, 5.652], [1.492, 5.057, 8.923], [5.413, 0.351, 9.027]]}}, "run_times": ["melt and quench on the learned potential PET-MAD-S 1.6 (with VASP's single points, to correct its pressure), 6 runs (99 atoms): 6,090 to 7,406 s each on 4 vCPUs (AMD EPYC).", "r²SCAN+rVV10 relaxation in VASP, 6 runs (99 atoms): 363 to 1,624 s each on 16 vCPUs (AMD EPYC).", "r²SCAN response to a field in VASP, 4 runs (99 atoms): 1,329 to 2,984 s each on 16 vCPUs (AMD EPYC, Intel Xeon).", "r²SCAN response to a field in VASP (again, by damped steps, as the Born charges had missed their sum rule), 2 runs (99 atoms): 1,761 to 4,251 s each on 16 vCPUs (AMD EPYC, Intel Xeon).", "r²SCAN+rVV10 force constants in VASP, 4 runs (99 atoms): 473 to 866 s each on 16 vCPUs (AMD EPYC, Intel Xeon).", "r²SCAN+rVV10 elastic constants in VASP, 6 runs (99 atoms): 837 to 1,381 s each on 16 vCPUs (AMD EPYC, Intel Xeon).", "HSE06 levels in VASP, 4 runs (99 atoms): 217 to 386 s each on 16 vCPUs (AMD EPYC).", "r²SCAN optical spectrum in VASP, 4 runs (99 atoms): 629 to 1,034 s each on 16 vCPUs (AMD EPYC, Intel Xeon)."]}